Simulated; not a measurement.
{"formula": "PdSe2", "space_group": "R-3m", "property": "plasma frequency and Fermi velocity", "method": {"name": "r²SCAN+rVV10", "program": "The DFT code and BoltzTraP2 26.3.1", "known_error": "In our tests on 28 metals, its plasma frequencies missed the measured ones by 13% in the median and were mostly too high, most of all in the magnets Fe and FeSn, at 1.7 and 2.6 times the measured."}, "notes": ["BoltzTraP2 interpolated the bands from 866 irreducible k-points. The sums over the Fermi surface are at 300 K, without spin–orbit coupling. The plasma frequency is Drude's, unscreened. All electrons are taken to have one mean free path λ, which isn't calculated. Correlations that make electrons heavier are left out."], "structure": {"cell": {"a": 3.679, "c": 16.852}, "sites": [["Pd", "3a", 0, 0, 0], ["Se", "6c", 0, 0, 0.2544]], "relaxed_in": "r²SCAN+rVV10", "starting_structure": "a calculated one from the Open Quantum Materials Database"}, "values": {"plasma_frequency_eV": 1.85, "rms_fermi_velocity_1e5_m_per_s": 3.64, "resistivity_times_mean_free_path_1e-16_ohm_m2": 53.4, "lowest_plasma_frequency_eV": 1.83, "highest_plasma_frequency_eV": 1.9, "resistivity_times_mean_free_path_along_best_axis_1e-16_ohm_m2": 49.0, "resistivity_times_mean_free_path_along_worst_axis_1e-16_ohm_m2": 55.9}, "ground_state": {"method": "r²SCAN+rVV10", "program": "dft", "energy_above_hull_meV_per_atom": 38, "magnetic_order": "none"}, "notes_on_the_results": {"notes": ["The plasma frequency is 1.83 eV in the ab plane and 1.90 along c, with a root mean square of 1.85. On their own k-mesh, these sums have 0.22 states per eV and atom at the Fermi level.", "The resistivity times λ is 55.9 × 10⁻¹⁶ Ω m² in the ab plane and 49.0 along c, with a harmonic mean of 53.4.", "The remaining notes are on the crystal's structure and ground state.", "The crystal's relaxation began in space group C2/m with 3 atoms in the primitive cell, and ended within 0.03 Å of the higher symmetry of space group R-3m.", "The crystal lies 38 meV per atom above another structure of this formula, one built by analogy with a form of PtSe₂, in space group P-3m1.", "Another structure of this formula, a measured one (COD 1539273) in space group Pbca, lies 29 meV per atom below the crystal."]}, "run_times": {"this_property": ["r²SCAN+rVV10 single point with band energies, 2 runs (3 atoms, 726 k-points): 13 s (bands at 322 k-points) and 16 s (bands at 320 k-points) on 4 vCPUs (Intel Xeon).", "r²SCAN+rVV10 single point with band energies (3 atoms, 726 k-points, bands at 866 k-points): 9 s on 16 vCPUs (Intel Xeon).", "BoltzTraP2, band interpolation and Boltzmann transport, 2 runs (3 atoms, 4 bands): 3 s (322 irreducible k-points) and 4 s (866 irreducible k-points) on 4 vCPUs (AMD EPYC).", "Together these used 4.8 vCPU-minutes."]}}